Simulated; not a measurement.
{"property": "core-level binding energies and their shifts (XPS)", "surface": "bare W(110)", "species": "SiCl2 (silicon dichloride), after a reaction on the surface. It is split into ClSi (bonded to the surface's W) and Cl (bonded to the surface's W). Within the adsorbate 1 Si–Cl bond opened.", "structure_from": "r²SCAN+rVV10 in our DFT code relaxed it, after a search with a learned potential. That search was for the whole adsorbate and met this product on the way, so other products may lie lower, and the barrier to it wasn't calculated. In that functional it lies at -4.93 eV from the clean slab and the free adsorbate.", "series": ["Core levels of the products of the adsorption of SiCl2 on the close-packed faces of bare metals, changing the metal", "Core levels of the products of the adsorption of SiCl2 on the metals, nitrides and oxides that meet in selective deposition, changing the surface"], "slab": "The slab was cut from the bulk crystal, with 4 atomic layers. The lowest 2 are held at the bulk's places. Here its cell has 64 W, Si and 2 Cl in all, on 1.13 nm², which makes 0.88 of the added species per nm².", "definition": "A binding energy is the energy that takes one electron out of that atom's core shell, with the other electrons relaxed and the nuclei held, as in the main line of an X-ray photoelectron spectrum (XPS). It counts from the Fermi level. For a shift from a gas, the clean face's work function is added. A shift is this line less the other, so that a positive one is a higher binding energy. Its initial-state part is the change in the depth of the shell's Kohn–Sham level without a hole, and its final-state part is the rest, which is negative where the hole is better screened. Satellites, multiplets and vibrations are left out.", "method": "Plane-wave PAW DFT in VASP 6.6.1, in r²SCAN, RPBE and PBEsol, all on that one structure, with a cutoff of 450 eV, real-space projectors, Gaussian smearing of 0.15 eV, a Γ-centred 3×3 mesh, and the Coulomb kernel cut off across the vacuum. The PAW files are W_sv_GW, Si_GW and Cl_GW. Each energy is the difference of two self-consistent total energies, with and without the hole (ΔSCF). The hole is spherical and has no spin, and the rest of the core is frozen. The runs have no spin. The electron goes to the Fermi level. Our own classical correction, for a charge and its mirror image with the calculated dipole, takes out the repulsion of the hole's periodic images. Charges are Bader's, from critic2, and count the hole's own. They're only a rough guide to a shift, since a hole makes its atom's basin swell, and the border between two atoms of one element moves easily. So a species' gain of Bader electrons overstates what the hole draws from the slab, most of all where its atom is bonded to the surface. A bond here is a distance within about 0.4 Å of the sum of two covalent radii.", "scale": "The calculation gives only differences, so each functional is made to match one measured line of each element, which no shift depends on: Si 2p3/2 at 107.1 eV in SiH4 gas (our estimate from the 107.3 eV that Ozaki et al., 2016 give for Si 2p, which we take for the doublet's centre); Cl 2p3/2 at 207.39 eV in HCl gas (as given by Beach, 1985); W 4f7/2 at 31.4 eV from the Fermi level in tungsten (as given by the X-Ray Data Booklet).", "known_errors": "Our lab check was on faces of metals, clean and with atoms or small molecules. r²SCAN missed 19 measured shifts of the substrate's own top atoms by 0.07 eV on average, or 20% of their mean size (RPBE by 0.06 eV and PBEsol by 0.06 eV), and by 0.1 at most, and had the right sign in 15 of the 15 of 0.2 eV or more. It missed 34 binding energies by 0.20 eV on average, or 0.05% (RPBE by 0.26 eV and PBEsol by 0.27 eV), and by 0.7 at most. In a change of those from one species or surface to another it missed by 0.29 eV, or 23% of the changes' mean size. That met our own marks. It had no case like this one, with such a species on this sort of substrate, so these values' errors may be larger. On the molecules by which we chose the PAW files, r²SCAN's shifts differed on average from those of all-electron PySCF, whose whole core relaxes, by 0.18 eV for Si (7%; 6 molecules; 0.11 eV in the final-state part alone), 0.09 eV for Cl (3%; 7 molecules; 0.03 eV in the final-state part alone) and 0.07 eV for W (1%; 4 molecules; 0.03 eV in the final-state part alone). In tests on Al, Cu or Ru, a line moved by 0.02 eV on average and 0.07 at most with the holes twice as far apart, at the same coverage (6 holes, in PBEsol); by 0.01 eV on average and 0.02 at most with a finer k-mesh (6 holes, in PBEsol); by 0.04 eV on average and 0.14 at most with a cutoff of 600 eV and exact projectors (6 holes, in r²SCAN). At the top of a tall species the holes' distance moved one by 0.11 eV. No thicker slab of a metal was tested. No shift of a surface species from a free molecule was checked against measurements, and such a one also has the error of the face's vacuum level. The lines are for this coverage, and include the field of the species in the other cells. In three PBEsol tests outside metals, a quarter of the coverage moved a line by 0.14 to 0.37 eV, or 14 to 27% of the species' change to the vacuum level. A line also depends on its structure: bonds 0.02 Å shorter moved one molecule's Hf 4f by 0.22 eV.", "substrate": {"about": "Its own lines are of a hole in a supercell of 64 atoms of the bulk crystal, at the slab's calculated lattice. The scales' crystals have lattices of their own, so even a pure metal's line can differ a little from the one that sets its scale.", "binding_energy_eV": {"W 4f7/2": {"r²SCAN": 31.39, "RPBE": 31.39, "PBEsol": 31.39}}, "clean_face's_work_function_eV": {"r²SCAN": 4.92, "RPBE": 4.68, "PBEsol": 4.92}, "work_function_with_the_species_in_r²SCAN_eV": 4.98}, "lines": [{"line": "Si 2p3/2", "atom": "Si1", "which_is": "Si in ClSi, bonded to Cl, and to 4 W of the surface", "atoms_like_it_with_itself": 1, "bond_lengths_ang": {"Cl": [2.05], "surface W": [2.42, 2.46, 2.75, 2.86]}, "height_over_the_clean_face's_outermost_heavy_atom_ang": 1.8, "binding_energy_eV": {"r²SCAN": 99.27, "RPBE": 99.34, "PBEsol": 99.47}, "shifts": [{"from": "free SiCl2's Si bonded to 2 Cl", "eV": {"r²SCAN": -5.04, "RPBE": -5.05, "PBEsol": -4.84}, "initial-state_part_in_r²SCAN_eV": -1.13, "final-state_part_in_r²SCAN_eV": -3.91}], "in_r²SCAN": {"bader_charge_without_and_with_the_hole_e": [0.44, -0.2], "species'_gain_of_bader_electrons_with_the_hole": 1.43, "correction_for_the_hole's_images_already_included_eV": 0.0}}, {"line": "Cl 2p3/2", "atom": "Cl2", "which_is": "Cl, bonded to 3 W of the surface", "atoms_like_it_with_itself": 1, "bond_lengths_ang": {"surface W": [2.48, 2.52, 2.58]}, "height_over_the_clean_face's_outermost_heavy_atom_ang": 1.9, "binding_energy_eV": {"r²SCAN": 199.57, "RPBE": 199.62, "PBEsol": 199.66}, "shifts": [{"from": "free SiCl2's Cl bonded to Si", "eV": {"r²SCAN": -1.65, "RPBE": -1.75, "PBEsol": -1.57}, "initial-state_part_in_r²SCAN_eV": 1.47, "final-state_part_in_r²SCAN_eV": -3.12}], "in_r²SCAN": {"bader_charge_without_and_with_the_hole_e": [-0.61, -0.12], "species'_gain_of_bader_electrons_with_the_hole": 0.56, "correction_for_the_hole's_images_already_included_eV": 0.0}}, {"line": "Cl 2p3/2", "atom": "Cl3", "which_is": "Cl in ClSi, bonded to Si", "atoms_like_it_with_itself": 1, "bond_lengths_ang": {"Si": [2.05]}, "height_over_the_clean_face's_outermost_heavy_atom_ang": 3.8, "binding_energy_eV": {"r²SCAN": 198.95, "RPBE": 198.99, "PBEsol": 198.98}, "shifts": [{"from": "free SiCl2's Cl bonded to Si", "eV": {"r²SCAN": -2.27, "RPBE": -2.39, "PBEsol": -2.25}, "initial-state_part_in_r²SCAN_eV": 0.05, "final-state_part_in_r²SCAN_eV": -2.32}], "in_r²SCAN": {"bader_charge_without_and_with_the_hole_e": [-0.75, -0.08], "species'_gain_of_bader_electrons_with_the_hole": 0.83, "correction_for_the_hole's_images_already_included_eV": -0.08}}, {"line": "W 4f7/2", "atom": "W4", "which_is": "surface W bonded to 10 W, and to Si and Cl of the species", "atoms_like_it_with_itself": 1, "bond_lengths_ang": {"W": "2.71 to 3.33", "species Si": [2.46], "species Cl": [2.58]}, "height_over_the_clean_face's_outermost_heavy_atom_ang": 0.1, "binding_energy_eV": {"r²SCAN": 31.21, "RPBE": 31.21, "PBEsol": 31.22}, "shifts": [{"from": "the substrate's own line", "eV": {"r²SCAN": -0.18, "RPBE": -0.18, "PBEsol": -0.17}, "initial-state_part_in_r²SCAN_eV": -0.06, "final-state_part_in_r²SCAN_eV": -0.12}], "in_r²SCAN": {"bader_charge_without_and_with_the_hole_e": [0.11, -0.51], "correction_for_the_hole's_images_already_included_eV": 0.0}}, {"line": "W 4f7/2", "atom": "W5", "which_is": "surface W bonded to 10 W, and to Cl of the species", "atoms_like_it_with_itself": 2, "bond_lengths_ang": {"W": "2.66 to 3.20", "species Cl": [2.48]}, "height_over_the_clean_face's_outermost_heavy_atom_ang": 0.0, "binding_energy_eV": {"r²SCAN": 31.21, "RPBE": 31.23, "PBEsol": 31.24}, "shifts": [{"from": "the substrate's own line", "eV": {"r²SCAN": -0.18, "RPBE": -0.17, "PBEsol": -0.16}, "initial-state_part_in_r²SCAN_eV": -0.03, "final-state_part_in_r²SCAN_eV": -0.15}], "in_r²SCAN": {"bader_charge_without_and_with_the_hole_e": [0.14, -0.43], "range_of_the_like_atoms'_initial-state_shifts_from_this_one_eV": [0.0, 0.07], "correction_for_the_hole's_images_already_included_eV": 0.0}}, {"line": "W 4f7/2", "atom": "W6", "which_is": "surface W bonded to 10 W, and to Si of the species", "atoms_like_it_with_itself": 3, "bond_lengths_ang": {"W": "2.72 to 3.20", "species Si": [2.86]}, "height_over_the_clean_face's_outermost_heavy_atom_ang": 0.1, "binding_energy_eV": {"r²SCAN": 31.24, "RPBE": 31.24, "PBEsol": 31.26}, "shifts": [{"from": "the substrate's own line", "eV": {"r²SCAN": -0.15, "RPBE": -0.15, "PBEsol": -0.14}, "initial-state_part_in_r²SCAN_eV": 0.03, "final-state_part_in_r²SCAN_eV": -0.18}], "in_r²SCAN": {"bader_charge_without_and_with_the_hole_e": [0.1, -0.48], "range_of_the_like_atoms'_initial-state_shifts_from_this_one_eV": [-0.33, 0.0], "correction_for_the_hole's_images_already_included_eV": 0.0}}], "agreement_of_the_functionals": {"shifts_whose_sign_they_agree_on": 6, "shifts_whose_sign_they_disagree_on": 0, "their_mean_span": "0.09 eV, or 6% of the shifts' mean size"}, "clean_face's_top_atoms'_binding_energies_in_r²SCAN_eV": ["W bonded to 10 W, 0.0 Å deep: 31.16", "W bonded to 14 W, 2.2 Å deep: 31.40"], "structure": {"about": "In Å, with z along the outward normal. The atoms with lines are numbered, and the rest of the species and the slab's nearest atoms follow.", "cell_ang": [[10.951, 0.0, 0.0], [-3.65, 10.325, 0.0], [0.0, 0.0, 21.0]], "atoms": ["Si1 0.00 0.00 0.00", "Cl2 1.31 3.20 0.11", "Cl3 0.01 0.16 2.04", "W4 0.96 1.44 -1.74", "W5 -0.06 4.03 -1.78", "W6 -1.81 1.35 -1.74", "W -0.97 -1.27 -1.82", "W 2.77 3.97 -1.80", "W -2.72 3.94 -1.81", "W -0.90 2.67 -3.95", "W 0.91 5.27 -3.96", "W -0.92 6.58 -1.81", "W 1.83 2.70 -3.98", "W -2.74 0.10 -3.96", "W 1.80 -1.16 -1.72", "W -4.54 1.38 -1.81", "W 3.72 1.35 -1.81", "W 0.00 0.09 -3.98", "W -1.83 5.26 -3.98", "W 2.72 0.11 -3.96", "W -3.67 -1.19 -1.81", "W 1.82 6.57 -1.83", "W -3.64 2.67 -3.97"]}, "run_times": ["the ground state of a slab in VASP, in PBEsol and then RPBE and then r²SCAN (67 atoms): 4,384 s on 16 vCPUs (AMD EPYC).", "a core hole of a slab in VASP, in PBEsol and then RPBE and then r²SCAN, 6 runs (67 atoms): 3,894 to 12,999 s each on 16 vCPUs (AMD EPYC, Intel Xeon)."]}